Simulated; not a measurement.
{"formula": "Al7BN8", "space_group": "Cm", "property": "point defect", "of": {"defect": "Zr on Al's site", "site": ["Al", "4b", 0.3422, 0.2446, 0.1726]}, "method": {"name": "DD-RSH-CAM supercell at one k-point, with the atoms relaxed from where r²SCAN left them after a search in PBEsol, and corrected for its size, with r²SCAN's changes of energy in a larger supercell of 240 atoms", "program": "VASP 6.6.1, with our DFT code for the band gap and the permittivities, and pydefect 0.10.1 for the correction", "known_error": "Seventeen donors' levels were 0.19 eV from measured ones on average, but the six deeper than 0.1 eV were 0.4 off and the worst 1.7; those tests had no larger supercell and no relaxation in the hybrid. This method failed a later check on impurities of many sorts, though it would have passed without the cases in Ge. It missed 6 of 24 measured levels, and we allowed at most a fifth. With each missed one put at a band edge, it was off by 19% of the gap on average, and a guess of mid-gap by 28%. That leaves out 82 more, which it hadn't settled or hadn't been run for. Of the 17 in hosts other than Ge it missed 3, and was off by 14%, against that guess's 25%."}, "notes": ["Where Zr has a partly filled d or f shell, its levels are less sure, since its starting structures and spins come from semilocal functionals, and a hybrid too can misplace such a shell.", "Each charge's spin was chosen at a k-point that splits degenerate levels, and in PBEsol unless another came close there, so a higher one may be the true one. Only the nearest neighbours are listed, so longer bonds may be left out. An element's sites are numbered in the order in which the structure lists them.", "The remaining notes are on the crystal's structure and ground state.", "The gap in r²SCAN is typically 20 to 30% too narrow, by our tests."], "caution": "Some of these results are doubtful; see the notes after them.", "structure": {"cell": {"a": 9.765, "b": 6.091, "c": 7.182, "beta": 132.7}, "sites": [["Al", "2a", 0, 0, 0], ["Al", "2a", 0.0951, 0, 0.6771], ["Al", "2a", 0.5158, 0, 0.004], ["Al", "4b", 0.2637, 0.2519, 0.5113], ["Al", "4b", 0.3422, 0.2446, 0.1726], ["B", "2a", 0.5887, 0, 0.6741], ["N", "2a", 0.3235, 0, 0.0039], ["N", "2a", 0.4203, 0, 0.6709], ["N", "2a", 0.7938, 0, 0.9766], ["N", "2a", 0.9055, 0, 0.6749], ["N", "4b", 0.0727, 0.2707, 0.5221], ["N", "4b", 0.1504, 0.2458, 0.1743]], "relaxed_in": "r²SCAN", "starting_structure": "an ordered model of a disordered alloy, made by putting other elements into a structure from the Materials Project or the Crystallography Open Database and relaxing it with the learned potential PET-OMat"}, "values": {"host_band_gap_eV": 5.96, "stable_charges": [1, 0, -1, -3], "further_charges_may_be_stable": true, "transition_levels": [{"charges": "+1/0", "above_valence_band_eV": 4.27, "below_conduction_band_eV": 1.7}, {"charges": "0/-1", "above_valence_band_eV": 4.76, "below_conduction_band_eV": 1.2}, {"charges": "-1/-3", "above_valence_band_eV": 5.65, "below_conduction_band_eV": 0.32}], "capture_of_a_carrier": {"charge_before": 0, "captures": "hole", "zero_phonon_line_eV": 4.27, "relaxation_energy_eV": 0.95, "mean_phonon_energy_meV": 87, "huang_rhys_factor": 10.9, "classical_barrier_to_nonradiative_capture_eV": 2.87, "emission_peak_if_radiative_eV": 3.31, "emission_width_at_300_K_eV": 0.7}}, "ground_state": {"method": "r²SCAN", "program": "our DFT code", "energy_above_hull_meV_per_atom": 136, "magnetic_order": "none"}, "notes_on_the_results": {"notes": ["Charges from +1 to −3 were calculated, in a supercell of 96 atoms whose images lie 9.8 Å apart. There, at one mean-value k-point, away from Γ, VASP relaxed 80 defect structures with PBEsol, and then, with r²SCAN, the best at each charge that the defect held. A relaxation stops, often at its first step in the second functional, once it is predicted to gain under 4 meV more in the first or 8 meV in the second, and that gain is counted. One that runs out of steps may have up to 50 meV left. The size correction (after Kumagai and Oba) uses a static permittivity of 8.9 to 9.6 by axis. Each of three sites of Al had its own search through the charges. The numbers here are for the site Al5, on which the defect costs least in r²SCAN, to within 0.05 eV, at a charge of 0. Of the five sites that Al has, only three were calculated.", "VASP then relaxed the perfect cell and five of the defect's structures in DD-RSH-CAM, on the same lattice. The perfect cell's atoms moved by up to 0.01 Å, which gained 0.01 eV, and the defect's structures were given the same moves beforehand. The valence-band top is the perfect cell's highest level, moved by r²SCAN's step from its k-point to the true top. The gap of 5.96 eV is DD-RSH-CAM's by our DFT code on r²SCAN's structure, plus the 0.01 eV by which relaxing widened it at the cell's k-point. DD-RSH-CAM's share of exact exchange falls from 100% at short range to 23% at long range, which is the inverse of the crystal's electronic permittivity, and is half way between at 0.3 Å.", "With r²SCAN, VASP also relaxed the states that are stable or nearly so in a larger supercell, of 240 atoms whose images lie 14.4 Å apart, and corrected them likewise. That changed their energies by −0.04 eV at +1, −0.03 eV at 0, +0.01 eV at −1, −0.04 eV at −2 and +0.15 eV at −3. DD-RSH-CAM wasn't run in that cell, and its energies at those charges are given the same changes.", "As the Fermi level rises through the gap, the defect's charge goes from +1 to 0, then −1, then −3. (+1/0) lies 4.27 eV above the valence-band top and 1.70 eV below the conduction-band bottom. (0/−1) lies 4.76 eV above the valence-band top and 1.20 eV below the conduction-band bottom. (−1/−3) lies 5.65 eV above the valence-band top and 0.32 eV below the conduction-band bottom. It takes more than one electron at once, but there the charge −2 lies 0.02 eV higher, so near that a negative U isn't shown.", "Counting from the valence-band top, the study from r²SCAN's energies, in HSE06's gap of 5.1 eV, has (+1/0) at 3.77 eV; (0/−1) at 4.30 eV. That puts (+1/0) 1.32 eV and (0/−1) 0.79 eV below HSE06's conduction-band bottom.", "At a charge of +1, it has 4 N at 1.99 to 2.06 Å, where Al had 4 N at 1.85 to 1.93 Å. At a charge of 0, with one unpaired electron and 55% of the atoms' spin on one Zr, it has 4 N at 2.04 to 2.11 Å, where Al had 4 N at 1.85 to 1.93 Å. At a charge of −1, it has 4 N at 2.07 to 2.12 Å, where Al had 4 N at 1.85 to 1.93 Å. At a charge of −3, it has 4 N at 2.06 to 2.12 Å, where Al had 4 N at 1.85 to 1.93 Å.", "The defect's own relaxation in DD-RSH-CAM gained 0.03 eV at +1, 0.02 eV at 0, 0.03 eV at −1, 0.03 eV at −2 and 0.03 eV at −3.", "At a charge of 0 the defect can capture a hole from the valence-band top, which frees 4.27 eV. The atoms then move, by 1.2 amu^½ Å in mass-weighted distance, and give 0.95 eV to phonons, so the emission peaks at 3.31 eV. Of that relaxation, 0.26 eV is the correction for the cell's size, mostly for the ions' polarisation beyond it. The motion and its forces are only those within the cell. By the forces that set off that motion, the phonons' mean energy is 87 meV, and so the Huang–Rhys factor is 11. That makes the band 0.68 eV wide at half its height in the cold, and 0.70 eV at 300 K. The two states' parabolas cross 2.9 eV up, which is the classical barrier to capture without light. Any error in DD-RSH-CAM's gap passes into these energies. Stiff modes rule the phonons' mean energy, so the Huang–Rhys factor is a lower bound. This isn't the light of a transition within Zr's own d or f shells, which wasn't calculated. This hybrid's light wasn't checked against measurement.", "The levels on the other sites are only for information, and are from r²SCAN's energies in the first supercell, counted from HSE06's valence-band top. On Al4 it costs 0.26 eV more in mid-gap, and has (+1/0) at 3.91 eV; (0/−1) at 4.41 eV; (−1/−2) at 5.02 eV. On Al3 it costs 0.28 eV more in mid-gap, and has (+1/0) at 3.87 eV; (0/−2) unsettled at 5.01 eV.", "In the study in r²SCAN, the last electron at a charge of −3 is bound hardly more deeply, if at all, than one that traps itself in the perfect crystal, which gains perhaps 0.32 eV with its self-interaction avoided. So it may belong or pass to the host, and that charge may not be stable.", "The functionals r²SCAN, HSE06 and DD-RSH-CAM agree that this defect can turn positive (a donor level) or negative (an acceptor level), but not on its charges: in r²SCAN it is stable at a charge of +1, 0 and −1; in HSE06 and DD-RSH-CAM at +1, 0, −1 and −3. A level counts here however deep it is, and needn't dope the crystal. Further charges may be stable in HSE06 and DD-RSH-CAM. Of the levels that can be compared, (0/−1) differs most: r²SCAN, HSE06 and DD-RSH-CAM put it 84%, 82% and 80% of the way up their gaps, and differ by 4% of the gap. These results aren't independent: each hybrid starts from r²SCAN's structures and spins and tries no other charge, and r²SCAN takes HSE06's band edges.", "Across a series of dopants on Al's site in this crystal, r²SCAN, HSE06 and DD-RSH-CAM agree on the trend of the levels that all three give as values. Among 6 dopants, 19 pairs of those levels have the same charges and lie at least 5% of the gap apart in some functional, and all three put 19 of these pairs in the same order. That leaves out any level that one of them doesn't settle, on which they may agree less. On whether a dopant can turn positive, negative, both or neither anywhere in the gap, they agree for 6 of the 6 whose stable charges all three give."]}, "run_times": {"this_property": ["Our DFT code, r²SCAN DFPT permittivity and Born charges with their ground state (16 atoms, 4×4×4 k-mesh, further k-points of its own for the field's response): 8 s on 16 vCPUs (AMD EPYC).", "Our DFT code, RPA@r²SCAN dielectric matrix at one q-point with its ground state (16 atoms, 4 k-points, 655 empty bands, 150 eV screening cutoff): 11 s on 16 vCPUs (AMD EPYC).", "Our DFT code, DD-RSH-CAM single point (16 atoms, 32 k-points): 24 s on 16 vCPUs (AMD EPYC).", "Our DFT code, r²SCAN single point (16 atoms, 4×4×4 k-mesh): 10 s on 4 vCPUs (AMD EPYC).", "Our DFT code, HSE06 single point (16 atoms, 32 k-points): 18 s on 16 vCPUs (AMD EPYC).", "Our DFT code, r²SCAN single point with band energies (16 atoms, 108 k-points, bands at 4 k-points): 11 s on 4 vCPUs (AMD EPYC).", "Our DFT code, r²SCAN DFPT Γ-point phonons, permittivity and Born charges with their ground state (16 atoms, 4×4×4 k-mesh, further k-points of its own for the field's response): 24 s on 16 vCPUs (AMD EPYC).", "pydefect, finite-size charge corrections, 99 runs: 1 to 4 s each on 4 vCPUs, summing to 5.0 min.", "Its runs, timed or not, include those on the perfect crystal, and the semilocal search for the defect's structures."]}}